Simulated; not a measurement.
{"material": "amorphous HfO₂", "defect": "Na in place of Hf", "method": "These results are calculated by density functional theory, in the hybrid HSE06 unless a key names another functional. The film is modelled by 6 periodic cells, with no surface, which were chosen from 12 for a low energy and a wide gap. First the learned potential PET-MAD-S 1.6 quenched them from the melt at about 70 K/ps, with springs to keep hot anions from pairing. r²SCAN then aged each by keeping whichever of over 100 local disturbances lowered it, and r²SCAN+rVV10 relaxed it to zero stress. Plain r²SCAN then relaxed its atoms once more. Each site is a random Hf atom of a cell. The film only relaxes about the defect, and isn't melted or annealed with it, so an impurity that was there during growth may be bonded otherwise. Our plane-wave PAW DFT code relaxed each charge at fixed volume and spin, first in r²SCAN (500 eV) from distorted starts and from the neighbouring charges' structures, and then in HSE06 (450 eV) from the best of those, at Γ. Spin–orbit coupling and zero-point motion are left out. Charged cells have Kumagai and Oba's correction, and vertical levels that of Gake et al., both in our own code, with the film's dielectric constants from perturbation theory in r²SCAN, at Γ in one to three of its cells.", "known_error": "In our tests, mostly on vacancies, H and main-group guests in oxides and nitrides, a site's thermodynamic level in HSE06 moved by 0.05 eV in VASP at the same structures (root mean square), by 0.2 in a cell four times as large, and by 0.2 with 60% more starts, which moved a mean of six sites by 0.1. Most hardly moved, and a few by 1 eV or more. Those starts moved HSE06's vertical levels by 0.4 eV, and formation energies in both HSE06 and r²SCAN by 0.2, apart from two sites in Si₃N₄. Where we compared them, HSE06's gaps of such cells lay from about 1.5 eV under measured ones (SiO₂ and AlN) to about 1 over (Nb₂O₅), so whether a level near an edge is in a real film's gap isn't settled.", "check_against_measurements": "In HSE06, eleven vertical levels in amorphous oxides were 0.9 eV from measured absorption, photoemission and detrapping energies (root mean square), which misses our bar of 0.6, though an absorption also has the attraction that these leave out. The error in a change was 1.2 eV, against 2.1 for predicting none. HSE06's thermodynamic levels in two silicate glasses failed against redox potentials in melts: under 80% of pairs were in order, and changes were worse than predicting none. A melt compensates each charge and these cells don't, and the errors follow the defect's charge, by about 1 eV for each unit.", "warnings": [], "definitions": "A level is the Fermi level at which two relaxed charges are equal in energy, whatever barrier lies between them. A vertical level keeps the atoms of its first charge, and has no attraction between electron and hole. Each method's edges are its own highest filled and lowest empty levels of the same cell with nothing added. They can be tail states, and they and the film's own traps can lie on the miscoordinated atoms that a fast quench leaves. U is the level at which a charge gains an electron less that at which it loses one. It is given only at sites where every carrier is on or beside the defect, and the spin on the Na changes in both steps with no bond between anions made or broken, so its mean needn't be the difference of the mean levels. A carrier counts as spread if under about half of it lies in a sphere of 15 atoms' volume. So small a cell can't hold a shallow, hydrogen-like state. A state with no unpaired electron is spin-restricted. Each method has its own state of each charge, which is the lowest that it found, except that one with a spread carrier has to be 0.7 eV lower to count, and one with a carrier trapped elsewhere 0.5 eV. Charges that weren't tried can be lower, as the film itself can trap further carriers. A bond is any contact within 0.45 Å of the covalent radii's sum that no third atom bridges at over 80°. Formation energies have the Fermi level at the method's own valence edge, and exchange atoms with bcc Na and hcp Hf. They leave out what the glass itself gained, where undoing the defect shows a gain. If the Na held all the change, its formal valence would be the charge plus 4.", "charges_tried": ["−1", "−2", "−3"], "sites": 6, "levels": [{"charges": "−1/−2", "above_valence_edge_in_hse06_ev": {"mean": 2.1, "standard_deviation": 0.18, "sites": 6}, "below_conduction_edge_in_hse06_ev": {"mean": 3.52, "standard_deviation": 0.21, "sites": 6}, "above_valence_edge_by_site_in_hse06_ev": [2.12, 1.92, 1.84, 2.25, 2.3, 2.15], "above_valence_edge_where_all_carriers_are_on_or_beside_the_defect_in_hse06_ev": {"mean": 2.09, "standard_deviation": 0.2, "sites": 5}, "above_valence_edge_in_r2scan_ev": {"mean": 1.18, "standard_deviation": 0.27, "sites": 6}, "notes_on_hse06": ["At 5 of the 6 sites the spin changes on the atoms beside the Na, and hardly on the Na itself.", "At 1 of the 6 sites a carrier lies mainly on the film's atoms beyond the defect's first neighbours at charge −1, in a trap that the film has anyway or that the defect made."]}, {"charges": "−2/−3", "above_valence_edge_in_hse06_ev": {"mean": 1.36, "standard_deviation": 0.2, "sites": 6}, "below_conduction_edge_in_hse06_ev": {"mean": 4.26, "standard_deviation": 0.25, "sites": 6}, "above_valence_edge_by_site_in_hse06_ev": [1.48, 1.48, 1.54, 1.33, 0.99, 1.34], "above_valence_edge_in_r2scan_ev": {"mean": 0.65, "standard_deviation": 0.19, "sites": 6}, "notes_on_hse06": ["At all 6 sites the spin changes on the atoms beside the Na, and hardly on the Na itself."]}, {"charges": "−1/−3", "above_valence_edge_in_hse06_ev": {"mean": 1.73, "standard_deviation": 0.06, "sites": 6}, "below_conduction_edge_in_hse06_ev": {"mean": 3.89, "standard_deviation": 0.15, "sites": 6}, "above_valence_edge_by_site_in_hse06_ev": [1.8, 1.7, 1.69, 1.79, 1.65, 1.75], "above_valence_edge_where_all_carriers_are_on_or_beside_the_defect_in_hse06_ev": {"mean": 1.73, "standard_deviation": 0.07, "sites": 5}, "above_valence_edge_in_r2scan_ev": {"mean": 0.91, "standard_deviation": 0.13, "sites": 6}, "notes_on_hse06": ["At 1 of the 6 sites a carrier lies mainly on the film's atoms beyond the defect's first neighbours at charge −1, in a trap that the film has anyway or that the defect made."]}], "vertical_levels": [{"from_charge": "−2", "to_charge": "−3", "above_valence_edge_in_hse06_ev": {"mean": 3.16, "standard_deviation": 0.34, "sites": 6}, "below_conduction_edge_in_hse06_ev": {"mean": 2.46, "standard_deviation": 0.42, "sites": 6}, "above_valence_edge_by_site_in_hse06_ev": [3.1, 3.5, 3.24, 3.36, 2.53, 3.22]}, {"from_charge": "−3", "to_charge": "−2", "above_valence_edge_in_hse06_ev": {"mean": 0.31, "standard_deviation": 0.04, "sites": 2}, "below_conduction_edge_in_hse06_ev": {"mean": 5.22, "standard_deviation": 0.1, "sites": 2}, "above_valence_edge_by_site_in_hse06_ev": [0.34, 0.28, null, null, null, null], "notes_on_hse06": ["At 4 of the 6 sites there is no value, as a carrier lay away from the defect, the orbital nearest the gap wasn't the defect's, the changed state wasn't found on it, or a calculation failed. The mean leaves such sites out."]}], "states_in_hse06": [{"charge": "−1", "sites_by_where_its_carriers_lie": {"on or beside the defect": 5, "some trapped elsewhere in the film": 1}, "sites_where_it_is_the_lowest_of_the_charges_tried_somewhere_in_the_gap": 6, "sites_by_unpaired_electrons": {"0": 6}, "sites_with_a_new_bond_between_anions": {"O–O": 6}, "the_guests_spin_and_bonds_are_of": "the 5 of these sites with no carrier elsewhere", "bonds_of_the_added_Na": {"O": {"mean_number": 6.4, "mean_length_angstrom": 2.35}}, "formation_energy_in_r2scan_ev": {"mean": 10.63, "standard_deviation": 0.38, "sites": 6}}, {"charge": "−2", "sites_by_where_its_carriers_lie": {"on or beside the defect": 6}, "sites_where_it_is_the_lowest_of_the_charges_tried_somewhere_in_the_gap": 0, "sites_by_unpaired_electrons": {"1": 6}, "sites_by_element_with_most_spin": {"O": 6}, "spin_on_the_added_Na_where_the_state_has_unpaired_electrons": {"mean": 0.0, "standard_deviation": 0.01, "sites": 6}, "bonds_of_the_added_Na": {"O": {"mean_number": 6.7, "mean_length_angstrom": 2.36}}, "formation_energy_in_r2scan_ev": {"mean": 11.81, "standard_deviation": 0.18, "sites": 6}}, {"charge": "−3", "sites_where_it_is_the_lowest_of_the_charges_tried_somewhere_in_the_gap": 6, "sites_by_unpaired_electrons": {"0": 6}, "bonds_of_the_added_Na": {"O": {"mean_number": 6.5, "mean_length_angstrom": 2.35}}, "formation_energy_in_r2scan_ev": {"mean": 12.46, "standard_deviation": 0.21, "sites": 6}}], "film": {"cells": 6, "atoms_in_a_cell": {"Hf": 36, "O": 72}, "atoms_of_all_its_cells_by_number_of_bonds_in_r2scan": {"Hf": {"5": 4, "6": 77, "7": 113, "8": 20, "9": 2}, "O": {"2": 9, "3": 265, "4": 152, "5": 6}}, "density_in_r2scan_rvv10_g_per_cm3": 9.64, "static_dielectric_constant_in_r2scan": 19.14, "electronic_dielectric_constant_in_r2scan": 4.52, "gap_in_hse06_ev": 5.62, "gap_in_r2scan_ev": 4.49, "cells_found_to_trap_one_hole_stably_with_nothing_added_in_hse06": "6 of 6", "level_of_that_hole_above_valence_edge_in_hse06_ev": {"mean": 1.0, "standard_deviation": 0.14, "sites": 6}, "cells_found_to_trap_one_electron_stably_with_nothing_added_in_hse06": "5 of 5", "level_of_that_electron_above_valence_edge_in_hse06_ev": {"mean": 5.04, "standard_deviation": 0.13, "sites": 5}}, "run_times": ["a batch of r²SCAN relaxations in our DFT code, 78 runs (108 atoms): 16 to 781 s each on 16 vCPUs (AMD EPYC).", "a batch of HSE06 relaxations in our DFT code, 43 runs (108 atoms): 50 to 1,890 s each on 16 vCPUs (AMD EPYC).", "a batch of HSE06 single points in our DFT code, 6 runs (108 atoms): 50 to 511 s each on 16 vCPUs (AMD EPYC)."]}